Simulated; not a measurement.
{"formula": "CaCuF6", "space_group": "P-1", "property": "phonon spectrum", "method": {"name": "harmonic phonons by finite displacements in r²SCAN", "program": "Our DFT code for the forces and phonopy 4.13 for the interpolation, with our own scripts for the force constants and sums", "known_error": "In our tests of r²SCAN, 11 of 136 crystals with a measured structure had an imaginary mode, and in 7 crystals whose lowest mode was at 20i to 73i cm⁻¹, VASP's lay within 9 cm⁻¹ of it."}, "notes": ["The force constants are from frozen waves at 8 distinct wavevectors, on a superlattice that is at least 8 Å across.", "The LO–TO splitting is from Born charges and ε∞ found by perturbation theory in our DFT code with PBEsol+U, on the crystal as relaxed in PBEsol+U, with a U of 7 eV on Cu, so the longitudinal modes and the highest frequency are less sure than the rest.", "The optical frequencies at Γ are without the shift of the longitudinal modes.", "The zone's boundary is listed only where a wave doubles the cell.", "The dispersion's lines are in the reciprocal axes of the conventional cell, and run from Γ up to the wave that doubles the primitive cell. A point with * is interpolated, which is least sure for the lowest branches, and can make a real mode imaginary. At ζ = 0 the longitudinal modes have their shift for that direction. On a superlattice under 10 Å across, a low mode with * can be off by half or more, as one was in our test of HfVGe.", "A negative frequency is an imaginary one.", "Wavevectors q are in the reciprocal axes of the conventional cell.", "The remaining notes are on the crystal's structure and ground state.", "r²SCAN can choose the wrong magnetic order, or give one to a crystal that really has none."], "caution": "Some of these results are doubtful; see the notes after them.", "structure": {"cell": {"a": 4.408, "b": 5.043, "c": 5.298, "alpha": 96.17, "beta": 113.47, "gamma": 105.85}, "sites": [["Ca", "1a", 0, 0, 0], ["Cu", "1g", 0, 0.5, 0.5], ["F", "2i", 0.1262, 0.6838, 0.2642], ["F", "2i", 0.2224, 0.2672, 0.4718], ["F", "2i", 0.3914, 0.7631, 0.83]], "relaxed_in": "r²SCAN", "starting_structure": "a calculated one from the Alexandria database"}, "values": {"has_imaginary_modes": true, "most_imaginary_frequency_cm-1": -39, "most_imaginary_at": "q = (1/2, 1/2, 0)", "highest_frequency_cm-1": 688, "optical_frequencies_at_gamma_cm-1": [101, 112, 119, 164, 176, 195, 202, 233, 249, 269, 280, 310, 312, 327, 327, 350, 451, 479, 561, 591, 674], "highest_longitudinal_frequency_at_gamma_cm-1": 681, "frequencies_at_zone_boundary_cm-1": {"q = (1/2, 1/2, 0)": [-39, 91, 101, 103, 109, 141, 181, 200, 211, 215, 223, 234, 263, 271, 301, 308, 327, 339, 362, 461, 480, 554, 602, 688], "q = (1/2, 1/2, 1/2)": [-8, 79, 82, 107, 110, 131, 167, 179, 189, 219, 236, 247, 256, 257, 291, 309, 331, 332, 358, 486, 489, 553, 600, 685], "q = (1/2, 0, 1/2)": [14, 70, 92, 94, 128, 138, 168, 188, 208, 223, 234, 242, 251, 285, 306, 308, 318, 343, 357, 459, 480, 555, 612, 684], "q = (0, 0, 1/2)": [33, 67, 84, 106, 113, 128, 141, 180, 196, 224, 234, 248, 257, 281, 305, 306, 326, 334, 348, 468, 501, 557, 617, 677], "q = (0, 1/2, 1/2)": [37, 53, 78, 82, 116, 129, 165, 168, 182, 218, 240, 244, 270, 293, 300, 316, 326, 354, 380, 454, 486, 557, 602, 682], "q = (1/2, 0, 0)": [40, 56, 102, 111, 126, 128, 146, 172, 200, 219, 231, 245, 253, 268, 302, 313, 329, 355, 360, 466, 493, 556, 592, 680], "q = (0, 1/2, 0)": [55, 60, 79, 102, 121, 135, 140, 195, 198, 223, 230, 233, 251, 292, 311, 319, 320, 325, 353, 467, 501, 556, 603, 688]}, "dispersion_cm-1": {"(ζ, 0, 0)": {"ζ = 0": [0, 0, 0, 101, 119, 119, 176, 177, 195, 207, 233, 249, 272, 280, 310, 313, 327, 327, 354, 475, 479, 561, 592, 674], "ζ = 1/8*": [10, 25, 63, 100, 112, 128, 156, 187, 195, 207, 233, 248, 266, 279, 305, 316, 327, 331, 353, 473, 484, 561, 592, 675], "ζ = 1/4*": [29, 41, 92, 105, 127, 132, 138, 184, 192, 210, 235, 244, 256, 277, 300, 318, 328, 338, 355, 472, 490, 559, 593, 677], "ζ = 3/8*": [36, 51, 96, 112, 128, 129, 149, 174, 195, 216, 234, 243, 251, 273, 300, 316, 329, 349, 358, 468, 493, 557, 592, 679], "ζ = 1/2": [40, 56, 102, 111, 126, 128, 146, 172, 200, 219, 231, 245, 253, 268, 302, 313, 329, 355, 360, 466, 493, 556, 592, 680]}, "(0, ζ, 0)": {"ζ = 0": [0, 0, 0, 101, 115, 119, 176, 182, 195, 204, 234, 249, 279, 280, 310, 315, 327, 327, 350, 466, 479, 561, 595, 676], "ζ = 1/8*": [18, 31, 43, 97, 114, 122, 161, 192, 196, 208, 234, 248, 271, 286, 306, 318, 326, 327, 350, 467, 482, 559, 597, 677], "ζ = 1/4*": [35, 55, 80, 89, 109, 127, 145, 194, 197, 220, 232, 244, 260, 290, 304, 319, 325, 326, 351, 467, 490, 557, 601, 682], "ζ = 3/8*": [50, 60, 82, 99, 118, 132, 137, 194, 199, 226, 229, 236, 253, 291, 307, 319, 323, 326, 352, 467, 498, 556, 602, 686], "ζ = 1/2": [55, 60, 79, 102, 121, 135, 140, 195, 198, 223, 230, 233, 251, 292, 311, 319, 320, 325, 353, 467, 501, 556, 603, 688]}, "(0, 0, ζ)": {"ζ = 0": [0, 0, 0, 101, 114, 119, 171, 176, 200, 203, 241, 249, 273, 280, 310, 312, 327, 331, 351, 470, 479, 561, 598, 674], "ζ = 1/8*": [21, 32, 45, 93, 116, 119, 162, 176, 199, 207, 240, 255, 272, 278, 307, 314, 324, 332, 351, 470, 482, 560, 602, 674], "ζ = 1/4*": [38, 56, 80, 86, 108, 124, 149, 177, 197, 214, 238, 260, 269, 275, 304, 313, 321, 333, 350, 469, 490, 558, 609, 675], "ζ = 3/8*": [40, 63, 85, 99, 115, 123, 141, 180, 195, 220, 236, 254, 260, 279, 304, 308, 324, 334, 349, 468, 498, 557, 615, 676], "ζ = 1/2": [33, 67, 84, 106, 113, 128, 141, 180, 196, 224, 234, 248, 257, 281, 305, 306, 326, 334, 348, 468, 501, 557, 617, 677]}}, "density_of_states": {"bin_width_cm-1": 40, "percent_of_modes": [2, 7, 10, 7, 8, 10, 11, 10, 11, 1, 0, 5, 4, 4, 1, 3, 1, 3], "percent_imaginary": 0.6}, "mean_frequency_cm-1": null, "zero_point_energy_meV_per_atom": null, "vibrational_entropy_J_per_K_mol_atoms": null, "isochoric_heat_capacity_J_per_K_mol_atoms": null}, "ground_state": {"method": "r²SCAN", "program": "our DFT code", "energy_above_hull_meV_per_atom": 60, "magnetic_order": "antiferromagnetic"}, "notes_on_the_results": {"notes": ["There are imaginary modes at 2 of the 8 wavevectors that were calculated. The lowest calculated mode is 39i cm⁻¹ at q = (1/2, 1/2, 0). It has 65% of its kinetic energy on F and 35% on Ca. So the crystal would distort at 0 K, unless zero-point motion prevents it. Heat can make such a structure stable, which harmonic phonons can't show.", "The sums over the modes don't count as values, since they need every mode to be real. With every imaginary mode, which is 0.6% of all, taken as a real one of the same size, the sums over the zone give a mean frequency of 281 cm⁻¹, a zero-point energy of 52.2 meV per atom, and at 298 K an entropy of 25.3 and a heat capacity of 20.9 J/(K·mol of atoms). The lowest gap in the spectrum runs from 380 to 451 cm⁻¹.", "The forces are those of its calculated antiferromagnetic order at 0 K.", "The remaining notes are on the crystal's structure and ground state.", "The crystal's relaxation began in space group R-3 with 8 atoms in the primitive cell, and didn't keep that symmetry.", "Without a U, the gap in r²SCAN of a compound with moments on an open d shell can be several times too narrow."]}, "run_times": {"this_property": ["Our DFT code, r²SCAN single point, 124 runs (spin-polarised): from 28 s (16 atoms, 320 k-points) to 3.8 min (32 atoms, 160 k-points) on 16 vCPUs, summing to 2.6 h.", "Our DFT code, PBEsol+U single point, 4 runs (16 atoms, spin-polarised): from 13 s (36 k-points, light settings) to 25 s (48 k-points) on 4 vCPUs (Intel Xeon), summing to 67 s.", "Our DFT code, PBEsol+U single point, 2 runs (16 atoms, spin-polarised): 16 s (240 k-points) and 17 s (288 k-points) on 16 vCPUs (AMD EPYC).", "Our DFT code, PBEsol+U search for the lowest filling of the orbitals, 2 runs (16 atoms, 18 k-points, spin-polarised, light settings): 13 to 18 s each on 4 vCPUs (Intel Xeon).", "Our DFT code, PBEsol+U relaxation (16 atoms, 100 k-points, spin-polarised, 11 steps): 33 s on 16 vCPUs (AMD EPYC).", "Our DFT code, PBEsol+U single point with band energies, 2 runs (16 atoms, 240 k-points, spin-polarised): 16 s (bands at 44 k-points) and 32 s (bands at 305 k-points) on 16 vCPUs (AMD EPYC).", "Our DFT code, PBEsol+U DFPT permittivity and Born charges with their ground state (16 atoms, 240 k-points, further k-points of its own for the field's response, spin-polarised): 96 s on 16 vCPUs (AMD EPYC).", "phonopy, phonon spectrum and thermal properties from given force constants (8 atoms): 4 s on 4 vCPUs (AMD EPYC).", "phonopy, phonon density of states from given force constants (8 atoms): 3 s on 4 vCPUs (AMD EPYC).", "phonopy, phonon dispersion from given force constants (8 atoms): 2 s on 4 vCPUs (AMD EPYC).", "Together these used 43 vCPU-hours."]}}